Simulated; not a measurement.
{"formula": "RbMnPuO6", "space_group": "P312", "property": "relaxed structure and formation energy", "method": {"name": "r²SCAN+U (U = 1.7 eV on Mn and 1 eV on Pu)", "program": "dft", "known_error": "On 18 oxides and halides of Np and Pu in our tests, each left out of the fit of its elements' energies, it missed measured formation enthalpies by 0.04 eV per atom on average, but, partly against estimated enthalpies, it put some halides 0.05 to 0.27 too low."}, "notes": ["A learned potential took the relaxation's first steps, and DFT finished it. No distortion of lower symmetry was looked for, except any that an order of spins or orbitals brings, so the crystal may be unstable against one.", "The values with spin–orbit coupling rest on a further run, with no atom moved and the spins started along c. All the others leave it out.", "The hull is built from a list of measured and predicted phases of these elements, in the same method. Most of those were relaxed by a learned potential and then loosely by DFT, which in a few left the potential's cell as it was.", "The energies of the metals with a U, and of O₂, F₂ and Cl₂, each have a shift that is fitted to measured formation enthalpies.", "The density takes Pu's mass number as 244.", "The formation energy is relative to bcc Rb, Mn's fitted energy, Pu's fitted energy and O₂'s fitted energy.", "Our list of phases has no other structure of this formula, so none was compared.", "The moments on plutonium are the spins alone, without the orbital moment, which opposes the spin and is usually as large or larger. The real moments on plutonium, and their order, may be quite different, or they may vanish.", "Plutonium has no stable isotope, so this crystal is radioactive.", "The formation energy isn't corrected for spin–orbit coupling.", "In our tests on oxides, the gap in r²SCAN with a U missed measured ones by 0.5 eV on average, and was about as often too wide as too narrow.", "With spin–orbit coupling a gap in r²SCAN+U is usually too narrow, so it needn't be nearer the real one than the gap without.", "r²SCAN+U can choose the wrong magnetic order, or give one to a crystal that really has none."], "caution": "Some of these results are doubtful; see the notes after them.", "structure": {"cell": {"a": 5.195, "c": 6.359}, "sites": [["Rb", "1a", 0, 0, 0], ["Mn", "1d", "1/3", "2/3", 0.5], ["Pu", "1f", "2/3", "1/3", 0.5], ["O", "6l", 0.0138, 0.379, 0.6667]], "relaxed_in": "r²SCAN+U (U = 1.7 eV on Mn and 1 eV on Pu)", "before_relaxation": {"source": "a calculated one from the Alexandria database", "space_group": "P312", "cell": {"a": 5.277, "c": 6.42}, "sites": [["Rb", "1a", 0, 0, 0], ["Mn", "1d", "1/3", "2/3", 0.5], ["Pu", "1f", "2/3", "1/3", 0.5], ["O", "6l", 0.0104, 0.3799, 0.668]]}}, "values": {"formation_energy_eV_per_atom": -2.069, "energy_above_hull_meV_per_atom": 126, "band_gap_eV": 1.54, "gap_is_direct": true, "least_direct_gap_eV": 1.54, "density_g_per_cm3": 5.37, "volume_Å3_per_atom": 16.51, "magnetic_order": "ferromagnetic", "kind_of_order_is_decided_in_this_method": false, "net_moment_μB_per_formula_unit": 4.0, "band_gap_with_spin_orbit_eV": 1.23, "dimensions_of_bonding": 3, "is_polar": false, "nearest_neighbours_Å": {"Mn–O": 1.91, "Pu–O": 2.0, "Rb–O": 2.87}, "neighbours": {"Rb": "6 O at 2.87 Å", "Mn": "6 O at 1.91 Å [MnO₆ octahedron, angles 82 to 94°]", "Pu": "6 O at 2.00 Å [PuO₆ octahedron, angles 77 to 95°]", "O": "1 Mn at 1.91 Å, 1 Pu at 2.00 Å and 1 Rb at 2.87 Å"}, "shortest_distances_of_other_pairs_Å": {"Mn–Pu": 3.0}, "lowest_mixture_of_other_formulas": [{"formula": "Rb2Pu2O7", "space_group": "P-1", "share_of_atoms": 0.509, "formation_energy_eV_per_atom": -2.572, "structure_is_by_analogy": true}, {"formula": "RbMn6O12", "space_group": "P-1", "share_of_atoms": 0.352, "formation_energy_eV_per_atom": -1.944, "structure_is_from": "the Materials Project"}, {"formula": "O2", "share_of_atoms": 0.083}, {"formula": "PuO2", "space_group": "Fm-3m", "share_of_atoms": 0.056, "formation_energy_eV_per_atom": -3.613, "structure_is_from": "the Materials Project"}], "energy_above_that_mixture_meV_per_atom": 126}, "notes_on_the_results": {"notes": ["Through its 6 O, Mn shares edges with 3 Pu. Through its 6 O, Pu shares edges with 3 Mn. That count leaves out Rb.", "The magnetic order is undecided, since the lowest states are too close to rank with confidence.", "Occupations of the d and f shells' natural orbitals, out of 1 for each spin, with U = 1.7 eV on Mn and 1 eV on Pu: Mn, majority 0.99 × 2, 0.98, 0.50 × 2 and minority 0.32 × 2, 0.15 × 2, 0.12; Pu, majority 0.99, 0.54 × 2, 0.52, 0.23, 0.22 × 2 and minority 0.38, 0.33 × 2, 0.18, 0.17 × 2, 0.03. These 5f orbitals are found without spin–orbit coupling, which would mix them, so the real states are combinations of them.", "The electrons with a U may settle in several states, and this is the lowest that a search found in this cell.", "The band gap is direct, at a point near k = (0, 0, 0.38). Both edges of the gap belong to the majority spin. The conduction bands are as low at a point near k = (0, 0, 0.24), to within 0.01 eV. Here k is in the reciprocal axes of the conventional cell."]}, "run_times": {"relaxation_and_ground_state": ["The learned potential PET-OMat, first guess at the structure, which DFT may not use (9 atoms): 11 s on 4 vCPUs (AMD EPYC).", "r²SCAN+U single point, 16 runs: from 12 s (9 atoms, 81 k-points, spin-polarised, light settings) to 60 s (9 atoms, 81 k-points, spin-polarised) on 4 vCPUs (Intel Xeon), summing to 8.8 min.", "r²SCAN+U single point, 3 runs (spin-polarised): from 13 s (9 atoms, 81 k-points) to 28 s (36 atoms, 24 k-points, light settings) on 16 vCPUs (Intel Xeon), summing to 61 s.", "r²SCAN+U search for the lowest filling of the orbitals, 2 runs (9 atoms, 3×3×3 k-mesh, spin-polarised, light settings): 14 s to 1.9 min each on 4 vCPUs (Intel Xeon).", "r²SCAN+U relaxation (9 atoms, 81 k-points, spin-polarised, 5 steps): 99 s on 4 vCPUs (Intel Xeon).", "r²SCAN+U single point with band energies (9 atoms, 294 k-points, bands at 69 k-points, spin-polarised): 37 s on 16 vCPUs (Intel Xeon).", "r²SCAN+U single point with band energies, 2 runs (9 atoms, spin-polarised): 33 s (48 k-points, bands at 15 k-points) and 73 s (294 k-points, bands at 13 k-points) on 4 vCPUs (Intel Xeon).", "r²SCAN+U+SOC single point with band energies (9 atoms, 48 k-points, bands at 15 k-points): 2.5 min on 4 vCPUs (Intel Xeon).", "r²SCAN+U+SOC single point with band energies (9 atoms, 48 k-points, with a search for the band edges over many further k-points): 2.5 min on 16 vCPUs (Intel Xeon).", "Together these used 2.2 vCPU-hours."]}}